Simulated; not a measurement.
{"material": "amorphous Si₅₇C₄₃ at 2.589 g/cm³", "nominal_atomic_percent": {"C": 43.0, "Si": 57.0}, "how_its_cells_were_made": "Learned potentials (NEPs) cooled 6 melts of about 100 atoms (starting temperature 3400 to 3700 K) at 29 to 520 K/ps, at the stated density. Of several coolings of each, the amorphous one of lowest energy was annealed by the learned potential PET-MAD. The amorphous ones were 6 from the NEP fitted to PBEsol. VASP, in r²SCAN+rVV10 without spin, then relaxed each glass's atoms at 0 K. Springs hindered gas molecules from forming while it was hot. The density is an input. So fast a quench leaves far more dangling bonds than a real film has, and the composition may really crystallise or unmix.", "cell": "Number 4 of 6. One cell's values scatter about the glass's.", "atoms_in_the_cell": {"C": 43, "Si": 57}, "structure": {"method": "A learned potential's quench, last relaxed in r²SCAN+rVV10 by our DFT code.", "cubic_cell_side_angstrom": 11.074, "positions_angstrom": {"C": [[10.7, 6.01, 4.94], [2.76, 3.93, 9.21], [3.25, 9.66, 5.44], [0.02, 4.19, 2.3], [7.66, 10.89, 2.57], [6.16, 5.29, 2.41], [6.98, 7.98, 1.31], [9.14, 0.16, 5.32], [10.74, 1.01, 2.9], [6.24, 10.36, 5.19], [8.3, 8.12, 4.18], [7.34, 10.71, 10.7], [5.98, 7.46, 9.34], [0.67, 6.1, 7.89], [6.67, 3.08, 0.65], [5.85, 7.82, 6.51], [4.67, 10.2, 1.35], [8.91, 4.62, 7.56], [4.11, 1.5, 10.9], [4.03, 7.27, 0.82], [9.14, 7.56, 6.76], [2.09, 5.91, 2.93], [7.2, 2.3, 6.4], [9.47, 3.99, 10.65], [1.04, 2.42, 0.31], [1.14, 0.87, 5.65], [4.44, 7.89, 3.52], [2.28, 6.99, 5.71], [10.33, 7.27, 2.12], [7.81, 5.45, 2.1], [5.22, 4.77, 7.19], [1.22, 5.84, 11.03], [4.19, 1.46, 5.7], [2.08, 3.97, 6.12], [5.11, 2.14, 2.74], [8.12, 2.74, 3.45], [3.38, 4.14, 1.15], [7.69, 5.25, 5.25], [3.3, 6.99, 8.71], [10.24, 3.09, 5.06], [0.18, 9.18, 4.52], [1.47, 8.94, 1.41], [2.16, 2.54, 3.52]], "Si": [[5.91, 0.91, 5.81], [4.26, 0.92, 1.6], [8.65, 1.98, 5.16], [2.79, 2.95, 10.85], [7.08, 4.25, 6.71], [7.72, 1.63, 8.16], [2.03, 2.94, 7.76], [8.91, 8.95, 8.02], [1.72, 10.52, 0.41], [9.38, 0.08, 7.26], [8.39, 7.27, 2.41], [2.82, 0.24, 5.73], [3.32, 6.49, 4.27], [4.94, 8.98, 5.14], [4.29, 7.81, 10.09], [3.98, 2.55, 4.22], [9.35, 3.33, 8.91], [10.92, 0.02, 4.66], [3.96, 10.56, 10.6], [2.75, 5.92, 1.09], [6.54, 8.8, 8.07], [9.83, 6.28, 8.03], [0.15, 5.89, 3.12], [5.73, 2.4, 10.27], [10.05, 2.85, 3.18], [0.23, 7.39, 0.47], [7.55, 7.16, 5.68], [11.05, 1.74, 8.09], [4.54, 3.58, 8.52], [5.2, 3.8, 1.69], [3.52, 8.71, 1.95], [1.93, 7.58, 7.51], [6.68, 9.88, 1.23], [6.32, 10.94, 9.15], [1.12, 5.63, 6.11], [9.55, 10.85, 2.03], [1.93, 5.64, 9.27], [1.33, 1.45, 2.04], [5.49, 7.04, 2.11], [7.83, 10.1, 4.35], [9.98, 7.81, 5.11], [3.92, 1.48, 7.62], [7.91, 4.6, 0.38], [7.0, 1.76, 2.34], [5.05, 6.6, 7.81], [1.08, 2.64, 5.14], [9.47, 7.64, 9.92], [0.23, 1.03, 10.3], [11.04, 8.95, 2.62], [1.74, 8.72, 5.48], [9.51, 4.73, 5.66], [3.95, 4.52, 5.53], [0.01, 4.11, 0.43], [7.45, 4.53, 3.6], [1.99, 4.08, 2.57], [7.28, 6.98, 10.69], [9.05, 0.21, 10.91]]}}, "density": {"method": "It's an input.", "g_per_cm3": 2.59}, "pressure": {"method": "The static pressure at that density, in r²SCAN+rVV10 by our DFT code.", "known_error": "It was within 1.5 GPa of VASP's in 19 films. It depends on the quench, and isn't a prediction of a deposited film's stress.", "gpa": -9.8}, "thermal_conductivity": {"method": "Calculated by the harmonic theory of Allen and Feldman, in r²SCAN+rVV10 without spin, by our plane-wave PAW DFT code. That relaxed the cell's atoms again at its volume, to 0.003 eV/Å, and found its force constants by perturbation theory, at 500 eV and the k-point (¼, ¼, ¼). They were interpolated to 4×4×4 wavevectors. The long-ranged forces of the Born charges are left out in this cell, where the filled and empty levels at that k-point, which may be a defect's, lie within 0.5 eV, and the levels there are smeared by 0.05 eV. A mode's diffusivity sums its couplings to the others by the heat flux, and we gave that sum's delta function a Gaussian's standard deviation of 1.5 meV, which is four spacings of the lower half of the modes. The modes have Bose–Einstein statistics, and the structure is frozen at every temperature. Anharmonicity, the long free paths of sound waves, any electrons' heat and a film's interfaces are left out.", "known_error": "It failed its check, and can read far too low. For 17 films of silicon nitride, silicon and carbon at room temperature, it gave a median 0.7 of the measured value, and 0.4 to 1.0 for eight in ten. It told them apart no better than one constant does. Hydrogenated silicon came out at a third of the measured value, and a bulk diamond-like carbon at under a tenth. Three carbon films read 0.8 to 1.5 at room temperature, and 0.4 to 0.9 at 100 K.", "cautions": ["Some of these results are doubtful; see the notes after them."], "at_300_k_w_per_m_k": 1.06, "along_x_y_and_z_at_300_k_w_per_m_k": [1.15, 1.06, 0.973], "by_temperature_w_per_m_k": {"100 K": 0.468, "150 K": 0.715, "200 K": 0.88, "250 K": 0.989, "300 K": 1.06, "400 K": 1.15, "500 K": 1.19, "600 K": 1.22}, "notes_on_the_results": {"cautions": ["In this cell, halving or doubling the Gaussian changes the value at 100 K by 17%."]}}, "run_times": ["r²SCAN+rVV10 relaxation, perturbation theory and Allen–Feldman sums in our DFT code (100 atoms): 470 s on 16 vCPUs (AMD EPYC)."]}